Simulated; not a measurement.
{"material": "amorphous Sn₇₄Hf₂₆ oxide", "family": "amorphous oxide semiconductors", "design": {"base": "Sn", "second": "Hf", "second_percent": 26, "third": null, "third_percent": 0, "fourth": null, "fourth_percent": 0}, "nominal_atomic_percent": {"Hf": 8.67, "O": 66.67, "Sn": 24.67}, "method": "One cell of this glass, which learned potentials quenched from the melt and DFT then relaxed. One cell's values scatter about the glass's. Springs kept the hot anions from pairing. So fast a quench leaves more disorder than a real glass has, and the composition may really crystallise or unmix. VASP then calculated the cells in r²SCAN+rVV10 at one k-point, without spin. A learned potential proposes how the ions follow a strain or a field, and directions in which it slides are pinned. That can leave one cell's modulus a fifth too high. The moduli are Voigt's averages, an upper bound. Neighbours are counted within 1.32 times the cation's usual distance to its three nearest anions, and their means are over the cations. The mean bond length averages each kind of bond's median. The formation energy is from the elements' crystals and molecules, with no correction. The electrons' responses are plain r²SCAN's. The spectrum is of independent electrons on a finer mesh, with the empty bands raised by HSE06's shift. Tauc's line is fitted where α is 30,000 to 200,000 per cm, and no gap is given where it ends well below the cells' lowest transitions. The index is at 633 nm, from ε∞ in a finite field, with that spectrum's dispersion.", "check_against_measurements": {"summary": "Against measurements on dense films and bulk glasses of oxides and oxynitrides, this method's mean error, and its root-mean-square error in a change, were: density 1% low and 5% (45 cases); Young's modulus 18% low and 21% (29 cases); index 1% high and 3% (34 cases); dielectric constant κ 3% low and 37% (76 cases); Tauc gap 13% low and 23% (31 cases, and 1 with no value). Over amorphous materials of all sorts, they were 1% high and 2% for 50 bond lengths, and 1% high and 13% for 53 coordination numbers. No formation energy or thermal conductivity was compared.", "properties": {"density": {"bar": "met", "least_change_taken_as_resolved": "12%"}, "Young's modulus": {"bar": "missed, with an error in a change of 21% (23% among films), against a bar of 11% and 64% for predicting no change", "least_change_taken_as_resolved": "26%"}, "refractive index": {"bar": "missed, with an error in a change of 4.1% among films, against a bar of 3.5% and 19% for predicting no change", "least_change_taken_as_resolved": "7%"}, "dielectric constant κ": {"bar": "missed, with an error in a change of 37% (45% among films), against a bar of 15% and 90% for predicting no change", "least_change_taken_as_resolved": "57%"}, "mean bond length": {"bar": "missed, with an error in a change of 2.7% among films, against a bar of 2% and 22% for predicting no change", "least_change_taken_as_resolved": "4%"}, "mean coordination number": {"bar": "missed, with an error in a change of 13% (15% among films), against a bar of 10% and 69% for predicting no change", "least_change_taken_as_resolved": "17%"}}}, "atoms_in_the_cell": {"Hf": 9, "O": 68, "Sn": 25}, "density_g_per_cm3": 7.332, "youngs_modulus_gpa": 119.004, "mean_coordination": 6.118, "mean_bond_length_angstrom": 2.088, "formation_energy_ev_per_atom": -2.24, "static_dielectric_constant": 17.178, "tauc_gap_ev": 3.001, "bulk_modulus_gpa": 98.458, "shear_modulus_gpa": 45.822, "hse06_gap_between_levels_at_gamma_ev": 2.769, "failures": [], "structure_from_the_learned_potential": {"cubic_cell_side_angstrom": 10.883, "positions_angstrom": {"Hf": [[2.536, 10.795, 3.401], [0.538, 8.754, 1.713], [6.08, 3.047, 3.395], [5.294, 10.717, 8.339], [8.484, 5.402, 5.232], [8.34, 3.187, 0.54], [10.488, 2.539, 5.48], [5.462, 4.772, 10.568], [7.918, 0.785, 6.692]], "O": [[0.511, 5.332, 7.219], [1.8, 8.504, 0.274], [8.829, 1.263, 4.92], [6.317, 4.389, 1.626], [2.364, 3.987, 8.806], [7.865, 2.629, 2.496], [5.092, 3.726, 8.87], [1.573, 1.836, 10.268], [4.287, 9.677, 4.144], [8.987, 6.174, 8.804], [7.393, 2.439, 7.746], [4.707, 6.75, 3.141], [4.201, 4.043, 3.58], [10.017, 0.111, 10.015], [7.979, 8.514, 9.814], [7.428, 4.25, 9.996], [4.066, 4.443, 6.371], [0.226, 1.652, 3.626], [2.743, 1.682, 2.232], [4.763, 7.333, 5.971], [1.306, 3.727, 5.026], [10.484, 5.988, 4.571], [5.484, 1.346, 2.733], [3.51, 5.145, 0.141], [3.103, 1.421, 4.761], [8.679, 7.034, 6.226], [8.362, 6.607, 3.294], [1.29, 10.814, 8.072], [4.587, 2.852, 0.358], [0.968, 10.726, 1.927], [0.448, 6.415, 10.157], [8.91, 9.809, 6.705], [9.513, 3.823, 3.991], [6.36, 8.614, 7.416], [1.308, 10.571, 5.357], [6.469, 5.187, 4.314], [7.223, 1.546, 0.146], [5.477, 6.515, 9.302], [6.058, 0.173, 6.363], [1.195, 3.772, 2.145], [10.308, 8.526, 8.39], [6.251, 2.615, 5.287], [0.929, 8.072, 6.353], [9.434, 4.974, 1.097], [4.086, 1.641, 7.615], [1.27, 2.313, 7.037], [8.669, 10.459, 2.037], [4.734, 9.04, 9.342], [9.686, 3.044, 9.502], [9.535, 8.112, 1.15], [7.294, 10.883, 8.64], [3.82, 10.374, 1.705], [4.336, 0.722, 9.914], [9.93, 2.021, 1.16], [9.407, 3.934, 6.47], [2.438, 6.082, 5.004], [7.311, 9.251, 4.564], [0.856, 6.679, 2.338], [7.076, 4.953, 6.952], [2.647, 7.067, 8.645], [6.501, 8.289, 2.131], [10.411, 8.772, 3.677], [4.344, 7.588, 0.696], [7.113, 6.475, 0.427], [6.33, 10.087, 0.288], [3.927, 9.797, 6.971], [9.959, 1.226, 7.136], [2.167, 8.694, 3.177]], "Sn": [[2.503, 6.75, 10.735], [2.501, 3.094, 3.614], [6.596, 6.218, 2.456], [8.321, 8.126, 7.794], [0.982, 1.804, 1.301], [9.22, 1.243, 2.969], [8.445, 8.672, 3.068], [2.619, 0.64, 6.61], [5.62, 9.265, 5.547], [1.014, 7.381, 4.438], [10.602, 5.043, 2.778], [0.629, 6.972, 8.18], [8.152, 10.681, 10.496], [2.078, 4.248, 6.879], [0.021, 9.83, 6.805], [4.375, 5.717, 4.801], [0.073, 1.516, 8.885], [6.067, 8.124, 10.628], [4.472, 7.627, 7.939], [9.237, 6.618, 10.752], [5.732, 3.407, 7.011], [5.201, 0.889, 0.858], [3.485, 2.565, 9.545], [4.37, 8.605, 2.422], [8.489, 4.171, 8.261]]}}, "structure_relaxed_by_dft": {"cubic_cell_side_angstrom": 10.864, "positions_angstrom": {"Hf": [[2.527, 10.781, 3.402], [0.521, 8.749, 1.713], [6.104, 3.019, 3.408], [5.273, 10.693, 8.335], [8.477, 5.39, 5.224], [8.327, 3.182, 0.552], [10.492, 2.535, 5.47], [5.461, 4.778, 10.55], [7.871, 0.821, 6.634]], "O": [[0.484, 5.322, 7.222], [1.757, 8.475, 0.252], [8.882, 1.229, 4.899], [6.342, 4.35, 1.626], [2.375, 4.008, 8.773], [7.869, 2.588, 2.508], [5.094, 3.73, 8.855], [1.579, 1.857, 10.236], [4.257, 9.647, 4.148], [8.944, 6.177, 8.781], [7.389, 2.437, 7.765], [4.685, 6.713, 3.13], [4.215, 4.019, 3.579], [9.994, 0.111, 9.99], [7.957, 8.495, 9.805], [7.426, 4.252, 9.985], [4.074, 4.392, 6.336], [0.273, 1.654, 3.611], [2.762, 1.671, 2.211], [4.788, 7.3, 5.961], [1.312, 3.735, 4.993], [10.482, 5.979, 4.574], [5.474, 1.328, 2.75], [3.5, 5.127, 0.146], [3.1, 1.423, 4.75], [8.664, 7.04, 6.209], [8.341, 6.59, 3.306], [1.284, 10.798, 8.054], [4.594, 2.862, 0.365], [0.971, 10.714, 1.906], [0.411, 6.369, 10.127], [8.866, 9.808, 6.668], [9.502, 3.818, 3.979], [6.327, 8.619, 7.418], [1.304, 10.561, 5.333], [6.466, 5.146, 4.308], [7.203, 1.547, 0.153], [5.456, 6.506, 9.266], [6.01, 0.175, 6.359], [1.209, 3.77, 2.124], [10.276, 8.541, 8.377], [6.364, 2.558, 5.306], [0.925, 8.08, 6.35], [9.395, 4.973, 1.108], [4.082, 1.638, 7.599], [1.262, 2.321, 7.006], [8.692, 10.422, 2.004], [4.693, 9.025, 9.338], [9.678, 3.044, 9.504], [9.507, 8.072, 1.161], [7.274, 0.009, 8.614], [3.817, 10.348, 1.704], [4.326, 0.735, 9.897], [9.927, 2.024, 1.156], [9.394, 3.913, 6.459], [2.447, 6.082, 5.068], [7.283, 9.301, 4.542], [0.882, 6.656, 2.326], [7.072, 4.947, 6.921], [2.62, 7.055, 8.632], [6.486, 8.265, 2.15], [10.388, 8.756, 3.676], [4.314, 7.573, 0.696], [7.058, 6.452, 0.424], [6.307, 10.065, 0.299], [3.898, 9.755, 6.964], [9.929, 1.22, 7.127], [2.149, 8.683, 3.167]], "Sn": [[2.453, 6.709, 10.732], [2.511, 3.081, 3.592], [6.583, 6.188, 2.454], [8.292, 8.137, 7.774], [1.001, 1.812, 1.284], [9.249, 1.217, 2.951], [8.421, 8.657, 3.068], [2.618, 0.635, 6.601], [5.6, 9.25, 5.541], [1.02, 7.376, 4.443], [10.595, 5.038, 2.773], [0.605, 6.976, 8.161], [8.125, 10.664, 10.468], [2.071, 4.27, 6.85], [10.861, 9.84, 6.78], [4.377, 5.696, 4.8], [0.069, 1.516, 8.871], [6.033, 8.111, 10.603], [4.433, 7.629, 7.922], [9.2, 6.6, 10.727], [5.741, 3.393, 7.001], [5.182, 0.892, 0.867], [3.492, 2.587, 9.53], [4.363, 8.579, 2.422], [8.483, 4.17, 8.252]]}}, "run_times": ["melt and quench on the learned potential PET-MAD-S 1.6 (with VASP's single points, to correct its pressure), 6 runs (99 to 102 atoms): 2,201 to 5,829 s each on 16 vCPUs (AMD EPYC, Intel Xeon).", "r²SCAN+rVV10 relaxation in VASP, 6 runs (99 to 102 atoms): 496 to 2,157 s each on 16 vCPUs (AMD EPYC, Intel Xeon).", "r²SCAN response to a field in VASP, 4 runs (99 to 102 atoms): 1,207 to 2,311 s each on 16 vCPUs (AMD EPYC, Intel Xeon).", "r²SCAN+rVV10 force constants in VASP, 4 runs (99 to 102 atoms): 431 to 1,086 s each on 16 vCPUs (AMD EPYC).", "r²SCAN+rVV10 elastic constants in VASP, 5 runs (99 to 102 atoms): 1,103 to 1,270 s each on 16 vCPUs (AMD EPYC, Intel Xeon).", "HSE06 levels in VASP, 4 runs (99 to 102 atoms): 248 to 405 s each on 16 vCPUs (AMD EPYC, Intel Xeon).", "r²SCAN optical spectrum in VASP, 4 runs (99 to 102 atoms): 1,316 to 2,142 s each on 16 vCPUs (AMD EPYC, Intel Xeon).", "r²SCAN+rVV10 elastic constants in VASP, with no result: 1,232 s on 16 vCPUs (AMD EPYC)."]}